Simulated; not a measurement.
{"material": "amorphous Si₆₇N₃₃ at 2.591 g/cm³", "family": "covalent amorphous films", "design": {"base": "Si", "second": "N", "second_percent": 33, "third": null, "third_percent": 0, "fourth": null, "fourth_percent": 0, "packing": 98}, "nominal_atomic_percent": {"N": 33.0, "Si": 67.0}, "method": "One cell of this glass, which learned potentials quenched from the melt and DFT then relaxed. One cell's values scatter about the glass's. Springs hindered gas molecules from forming while it was hot, and where there is Si they also hinder any O from bonding to C or H. The density is an input. So fast a quench leaves far more dangling bonds than a real film has, and the composition may really crystallise or unmix. VASP then calculated the cells in r²SCAN+rVV10 at one k-point, without spin. A cell counts as relaxed if no force is over 0.15 eV/Å. A learned potential proposes how the ions follow a strain or a field, and directions in which it slides are pinned. That can leave one cell's modulus a fifth too high. The moduli are Voigt's averages, an upper bound. Neighbours are counted within 0.4 Å of the sum of their covalent radii but not across four-membered rings, and their means are over the atoms other than hydrogen. The mean bond length averages each kind of bond's median, and leaves out bonds to hydrogen. The formation energy is from the elements' crystals and molecules, whose runs had their own cutoff and k-meshes, with no correction. The electrons' responses are plain r²SCAN's. The spectrum is of independent electrons on a finer mesh, with the empty bands raised by HSE06's shift. The index is at 633 nm, from ε∞ in a finite field, with that spectrum's dispersion. A defect's absorption can pull a cell's index below √ε∞.", "check_against_measurements": {"summary": "Against measurements on deposited films, at their measured densities, this method's mean error, and its root-mean-square error in a change, were: Young's modulus 15% high and 31% (9 cases, and 4 with no value); index 31% high and 76% (10 cases, and 7 with no value); dielectric constant κ 4% low and 23% (13 cases, and 1 with no value). Over amorphous materials of all sorts, they were 1% high and 2% for 50 bond lengths, and 1% high and 13% for 53 coordination numbers. The index did no better than predicting no change. No formation energy or thermal conductivity was compared.", "properties": {"Young's modulus": {"bar": "missed, with an error in a change of 31%, against a bar of 22% and 143% for predicting no change", "least_change_taken_as_resolved": "37%"}, "dielectric constant κ": {"bar": "missed, with an error in a change of 23%, against a bar of 15% and 40% for predicting no change", "least_change_taken_as_resolved": "27%"}, "mean bond length": {"bar": "missed, with an error in a change of 2.7% among films, against a bar of 2% and 22% for predicting no change", "least_change_taken_as_resolved": "4%"}, "mean coordination number": {"bar": "missed, with an error in a change of 13% (15% among films), against a bar of 10% and 69% for predicting no change", "least_change_taken_as_resolved": "17%"}}, "failed": {"refractive index": "an error in a change of 76%, against a bar of 3.5% and 18% for predicting no change"}}, "atoms_in_the_cell": {"N": 34, "Si": 69}, "density_g_per_cm3": 2.591, "youngs_modulus_gpa": 172.723, "mean_coordination": 3.709, "mean_bond_length_angstrom": 2.044, "formation_energy_ev_per_atom": -0.47, "pressure_gpa": -3.067, "static_dielectric_constant": 13.022, "refractive_index": 3.383, "bulk_modulus_gpa": 106.026, "shear_modulus_gpa": 70.299, "electronic_dielectric_constant": 9.748, "hse06_gap_between_levels_at_gamma_ev": 0.655, "failures": [], "structure_from_the_learned_potential": {"cubic_cell_side_angstrom": 11.566, "positions_angstrom": {"N": [[4.834, 1.479, 6.4], [8.117, 2.222, 2.17], [0.004, 3.231, 4.767], [2.726, 2.636, 2.141], [4.498, 1.081, 3.641], [8.711, 3.192, 5.027], [3.688, 10.115, 2.252], [4.48, 4.93, 2.253], [6.11, 10.361, 9.573], [5.523, 2.306, 9.613], [6.151, 10.626, 6.461], [5.665, 7.493, 2.624], [4.282, 0.523, 0.071], [6.07, 10.155, 3.648], [8.688, 10.294, 4.77], [7.169, 0.972, 4.632], [3.867, 10.909, 8.096], [2.906, 3.147, 4.843], [1.65, 8.803, 0.995], [5.992, 3.445, 4.575], [10.051, 1.084, 3.846], [5.923, 9.853, 0.814], [7.112, 0.669, 11.483], [2.808, 7.209, 2.92], [3.597, 10.671, 5.139], [10.35, 9.262, 0.175], [6.835, 3.362, 7.367], [3.628, 9.632, 10.825], [1.567, 0.852, 4.025], [1.485, 9.591, 3.759], [5.536, 2.851, 0.806], [3.861, 6.996, 0.319], [8.974, 11.156, 1.843], [8.108, 8.63, 1.966]], "Si": [[7.218, 6.237, 5.953], [10.313, 0.02, 9.065], [4.331, 10.458, 0.633], [4.972, 6.38, 6.704], [11.388, 9.453, 3.247], [6.834, 11.079, 8.074], [5.636, 1.554, 11.241], [2.465, 0.203, 8.788], [0.216, 9.843, 1.01], [10.911, 7.252, 3.815], [4.488, 10.866, 3.613], [0.846, 8.069, 9.698], [10.232, 3.082, 5.901], [7.064, 10.814, 4.92], [0.452, 4.969, 1.266], [1.867, 10.878, 4.82], [9.723, 9.686, 6.066], [4.504, 11.205, 6.518], [7.082, 3.46, 1.441], [6.286, 4.899, 8.136], [4.492, 9.73, 9.301], [5.956, 4.503, 3.146], [8.49, 1.91, 3.868], [8.475, 4.567, 11.259], [6.97, 10.501, 11.14], [7.269, 3.893, 5.726], [6.415, 9.038, 2.274], [4.21, 6.645, 2.031], [8.838, 10.004, 8.208], [0.978, 4.84, 10.522], [10.294, 1.443, 10.92], [8.83, 9.736, 0.824], [4.646, 3.937, 9.664], [3.943, 3.558, 1.26], [5.645, 1.776, 4.73], [2.751, 1.043, 10.897], [8.51, 1.024, 0.959], [10.688, 7.579, 6.11], [1.515, 2.093, 7.715], [4.881, 6.257, 10.602], [1.478, 4.23, 4.936], [8.683, 7.805, 9.215], [2.671, 8.239, 11.268], [4.243, 7.41, 8.663], [2.748, 3.392, 10.819], [8.847, 7.124, 2.567], [0.687, 10.272, 8.748], [1.164, 4.573, 7.297], [10.385, 3.677, 10.011], [0.091, 1.832, 3.716], [10.361, 4.466, 7.757], [0.232, 10.721, 6.439], [9.917, 5.983, 0.825], [2.061, 6.256, 8.66], [0.689, 0.653, 0.381], [10.982, 1.21, 7.135], [1.394, 6.072, 3.201], [7.174, 6.13, 10.055], [6.838, 6.533, 3.595], [2.451, 8.892, 2.544], [3.384, 2.626, 6.435], [2.938, 1.892, 3.646], [6.144, 1.879, 8.033], [0.98, 2.62, 1.713], [10.386, 7.749, 10.831], [3.77, 4.579, 7.579], [1.171, 8.048, 7.233], [9.683, 10.98, 3.461], [9.147, 6.441, 7.376]]}}, "structure_relaxed_by_dft": {"cubic_cell_side_angstrom": 11.566, "positions_angstrom": {"N": [[4.807, 1.504, 6.435], [8.115, 2.233, 2.167], [11.564, 3.258, 4.79], [2.714, 2.662, 2.195], [4.474, 1.084, 3.673], [8.715, 3.207, 5.05], [3.688, 10.101, 2.251], [4.491, 4.931, 2.248], [6.127, 10.388, 9.562], [5.55, 2.278, 9.62], [6.14, 10.641, 6.449], [5.669, 7.495, 2.624], [4.302, 0.49, 0.083], [6.07, 10.168, 3.634], [8.686, 10.32, 4.763], [7.147, 0.994, 4.635], [3.874, 10.886, 8.095], [2.855, 3.133, 4.912], [1.634, 8.82, 0.975], [5.991, 3.466, 4.557], [10.046, 1.099, 3.839], [5.938, 9.833, 0.797], [7.133, 0.663, 11.499], [2.795, 7.211, 2.896], [3.576, 10.664, 5.144], [10.369, 9.231, 0.152], [6.817, 3.377, 7.358], [3.652, 9.596, 10.819], [1.541, 0.844, 4.06], [1.464, 9.594, 3.754], [5.53, 2.841, 0.811], [3.837, 6.996, 0.322], [9.005, 11.151, 1.822], [8.115, 8.628, 1.95]], "Si": [[7.175, 6.257, 5.938], [10.314, 0.062, 9.069], [4.339, 10.427, 0.632], [4.912, 6.358, 6.674], [11.371, 9.443, 3.248], [6.845, 11.102, 8.052], [5.646, 1.531, 11.249], [2.437, 0.135, 8.779], [0.203, 9.855, 1.016], [10.886, 7.238, 3.806], [4.474, 10.865, 3.616], [0.896, 8.028, 9.536], [10.24, 3.097, 5.941], [7.057, 10.83, 4.917], [0.476, 4.974, 1.252], [1.838, 10.859, 4.853], [9.732, 9.704, 6.059], [4.483, 11.204, 6.523], [7.083, 3.463, 1.417], [6.214, 4.889, 8.167], [4.52, 9.73, 9.29], [5.961, 4.52, 3.138], [8.476, 1.932, 3.879], [8.471, 4.567, 11.216], [6.984, 10.501, 11.13], [7.263, 3.917, 5.729], [6.422, 9.044, 2.267], [4.207, 6.645, 2.023], [8.852, 10.03, 8.202], [1.018, 4.706, 10.547], [10.314, 1.455, 10.928], [8.849, 9.728, 0.811], [4.645, 3.895, 9.704], [3.922, 3.55, 1.264], [5.619, 1.799, 4.749], [2.766, 0.959, 10.876], [8.539, 1.036, 0.956], [10.65, 7.585, 6.089], [1.525, 2.108, 7.984], [4.824, 6.244, 10.574], [1.468, 4.264, 4.913], [8.675, 7.817, 9.204], [2.648, 8.227, 11.243], [4.259, 7.473, 8.63], [2.778, 3.281, 10.813], [8.868, 7.121, 2.523], [0.632, 10.273, 8.766], [1.045, 5.207, 7.053], [10.416, 3.671, 9.983], [0.084, 1.851, 3.747], [10.409, 4.541, 7.751], [0.212, 10.736, 6.496], [9.934, 5.972, 0.773], [2.334, 6.009, 8.88], [0.692, 0.655, 0.405], [11.04, 1.251, 7.164], [1.398, 6.08, 3.179], [7.137, 6.146, 10.043], [6.856, 6.549, 3.586], [2.431, 8.897, 2.533], [3.262, 2.589, 6.526], [2.911, 1.895, 3.693], [6.136, 1.888, 8.021], [0.975, 2.616, 1.74], [10.446, 7.734, 10.764], [3.729, 4.552, 7.611], [1.282, 7.636, 7.096], [9.69, 10.997, 3.456], [9.098, 6.448, 7.345]]}}, "run_times": ["melt and quenches on learned NEPs in LAMMPS, and an anneal on PET-MAD-S 1.6, 6 runs (97 to 103 atoms): 5,457 to 7,201 s each on 4 vCPUs (AMD EPYC).", "r²SCAN+rVV10 relaxation in VASP, 6 runs (97 to 103 atoms): 247 to 1,250 s each on 16 vCPUs (AMD EPYC, Intel Xeon).", "r²SCAN response to a field in VASP, 4 runs (97 to 103 atoms): 639 to 3,418 s each on 16 vCPUs (AMD EPYC, Intel Xeon).", "r²SCAN response to a field in VASP (again, by damped steps, as the Born charges had missed their sum rule), 2 runs (97 atoms): 4,957 to 10,286 s each on 16 vCPUs (AMD EPYC).", "r²SCAN+rVV10 force constants in VASP, 4 runs (97 to 103 atoms): 548 to 2,031 s each on 16 vCPUs (AMD EPYC).", "r²SCAN+rVV10 elastic constants in VASP, 6 runs (97 to 103 atoms): 821 to 1,655 s each on 16 vCPUs (AMD EPYC).", "HSE06 levels in VASP, 4 runs (97 to 103 atoms): 109 to 131 s each on 16 vCPUs (AMD EPYC).", "r²SCAN optical spectrum in VASP, 4 runs (97 to 103 atoms): 415 to 876 s each on 16 vCPUs (AMD EPYC)."]}